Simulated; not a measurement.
{"material": "amorphous Ba₀.₉Lu₀.₁O₁.₀₅ on 4H-SiC", "family": "amorphous insulators on GaN and silicon carbide", "design": {"channel": "4H-SiC", "host": "Ba", "guest": "Lu", "share": 0.1, "nitrogen": 0}, "what": "one periodic stack of amorphous Ba₀.₉Lu₀.₁O₁.₀₅ and 4H-SiC(0001), with two interfaces", "formula": "Ba37Lu4C120H24O55Si120", "method": "Quenched from the melt with the learned potential PET-MAD, and partly relaxed in r²SCAN with the channel's inner planes held. The barriers use this stack's line-up, HSE06 edges for the channel, and dielectric-dependent PBE0 edges for the vibrating glass. The channel is two mirrored halves, whose backs are capped with hydrogen and face each other across a gap.", "check_against_measurements": {"summary": "Barriers for holes were compared with 18 photoemission values from three groups, mostly of simple oxides on GaN. A change of insulator within one group's values was 0.63 eV off, against 1.03 eV for predicting no change, but among the metal oxides alone it was hardly better than predicting no change. Barriers for electrons failed the same check (1.6 eV off, no better than no change), and oxynitrides, the interface's own dipole and the other properties are unchecked.", "properties": {"barrier for holes": {"bar": "missed, with an error in a change of 0.63 eV, where 0.5 was allowed and predicting no change gives 1.03", "least_change_taken_as_resolved": "0.65 eV"}}, "failed": {"barrier for electrons": "an error in a change of 1.63 eV, against a bar of 0.50 and 1.60 for predicting no change"}}, "known_limit": "Against 12 measured cases on GaN and SiC, ten of this method's conduction edges were within about 0.8 eV, as often high as low. MgO's was about 3 eV too low, and that of an oxide of Al and Ti 1.5 eV too high. So a change in the barrier for electrons between insulators was no better than predicting none.", "caveats": ["By our own rule, a cell is partly crystallised if its cations' strongest Bragg peak is over half a perfect crystal's. Glassy ones have 0.15 to 0.4 of it, and some lie between.", "The hybrid's gaps of these glasses can miss those of real films by about 2 eV either way. Silica's is 9.9 eV against a measured 8.9 (Afanas'ev and Stesmans, 2000), and MgO's barriers on GaN are 2.3 eV for holes and 0.1 for electrons, against a measured 1.2 and 2.8 (Supardan and colleagues, 2019)."], "quench_ps": 13.8, "partly_crystallised": false, "strongest_bragg_peak_of_the_cations": 0.349, "barriers_ev": {"electrons": -0.099, "holes": 0.65}, "r2scan_gap_at_one_k_point_ev": 1.162, "largest_force_left_ev_angstrom": 0.146, "structure_from_learned_potential": {"lattice_angstrom": [[9.228, 5.328, 0.0], [-9.228, 5.328, 0.0], [0.0, 0.0, 52.509]], "sites_fractional": [["Si", 0.9944, 0.4981, 0.5246], ["Si", 0.1707, 0.8448, 0.523], ["Si", 0.9998, 0.0015, 0.5229], ["Si", 0.1716, 0.341, 0.5246], ["Si", 0.3281, 0.6741, 0.524], ["Si", 0.3346, 0.1713, 0.5133], ["Si", 0.5024, 0.5012, 0.5236], ["Si", 0.6641, 0.831, 0.5235], ["Si", 0.5033, 0.0021, 0.5124], ["Si", 0.6557, 0.321, 0.5236], ["Si", 0.8353, 0.669, 0.5245], ["Si", 0.8308, 0.1612, 0.5238], ["C", 0.1618, 0.6701, 0.5113], ["C", 0.3363, 0.004, 0.5081], ["C", 0.1667, 0.1702, 0.5102], ["C", 0.3357, 0.507, 0.5116], ["C", 0.4982, 0.8325, 0.5097], ["C", 0.5013, 0.3364, 0.5091], ["C", 0.6677, 0.6672, 0.511], ["C", 0.8316, 0.9977, 0.5106], ["C", 0.6704, 0.1679, 0.5089], ["C", 0.826, 0.495, 0.5121], ["C", 0.0014, 0.836, 0.5106], ["C", 0.9997, 0.3323, 0.5119], ["Si", 0.1645, 0.6661, 0.4749], ["Si", 0.3327, 0.9995, 0.4719], ["Si", 0.1656, 0.1677, 0.4734], ["Si", 0.3333, 0.5017, 0.475], ["Si", 0.4999, 0.8317, 0.4733], ["Si", 0.5016, 0.3356, 0.4731], ["Si", 0.6675, 0.6672, 0.4748], ["Si", 0.833, 0.999, 0.4746], ["Si", 0.6693, 0.1684, 0.473], ["Si", 0.8322, 0.4994, 0.4753], ["Si", 0.999, 0.8325, 0.4746], ["Si", 0.0003, 0.3335, 0.4752], ["C", 0.1667, 0.5, 0.4621], ["C", 0.3333, 0.8333, 0.4621], ["C", 0.1667, 1.0, 0.4621], ["C", 0.3333, 0.3333, 0.4621], ["C", 0.5, 0.6667, 0.4621], ["C", 0.5, 0.1667, 0.4621], ["C", 0.6667, 0.5, 0.4621], ["C", 0.8333, 0.8333, 0.4621], ["C", 0.6667, 1.0, 0.4621], ["C", 0.8333, 0.3333, 0.4621], ["C", 0.0, 0.6667, 0.4621], ["C", 0.0, 0.1667, 0.4621], ["Si", 0.1667, 0.5, 0.426], ["Si", 0.3333, 0.8333, 0.426], ["Si", 0.1667, 1.0, 0.426], ["Si", 0.3333, 0.3333, 0.426], ["Si", 0.5, 0.6667, 0.426], ["Si", 0.5, 0.1667, 0.426], ["Si", 0.6667, 0.5, 0.426], ["Si", 0.8333, 0.8333, 0.426], ["Si", 0.6667, 1.0, 0.426], ["Si", 0.8333, 0.3333, 0.426], ["Si", 0.0, 0.6667, 0.426], ["Si", 0.0, 0.1667, 0.426], ["C", 0.1667, 0.6667, 0.414], ["C", 0.3333, 0.0, 0.414], ["C", 0.1667, 0.1667, 0.414], ["C", 0.3333, 0.5, 0.414], ["C", 0.5, 0.8333, 0.414], ["C", 0.5, 0.3333, 0.414], ["C", 0.6667, 0.6667, 0.414], ["C", 0.8333, 0.0, 0.414], ["C", 0.6667, 0.1667, 0.414], ["C", 0.8333, 0.5, 0.414], ["C", 0.0, 0.8333, 0.414], ["C", 0.0, 0.3333, 0.414], ["Si", 0.1667, 0.6667, 0.378], ["Si", 0.3333, 0.0, 0.378], ["Si", 0.1667, 0.1667, 0.378], ["Si", 0.3333, 0.5, 0.378], ["Si", 0.5, 0.8333, 0.378], ["Si", 0.5, 0.3333, 0.378], ["Si", 0.6667, 0.6667, 0.378], ["Si", 0.8333, 0.0, 0.378], ["Si", 0.6667, 0.1667, 0.378], ["Si", 0.8333, 0.5, 0.378], ["Si", 0.0, 0.8333, 0.378], ["Si", 0.0, 0.3333, 0.378], ["C", 1.0, 0.5, 0.3662], ["C", 0.1667, 0.8333, 0.3662], ["C", 0.0, 0.0, 0.3662], ["C", 0.1667, 0.3333, 0.3662], ["C", 0.3333, 0.6667, 0.3662], ["C", 0.3333, 0.1667, 0.3662], ["C", 0.5, 0.5, 0.3662], ["C", 0.6667, 0.8333, 0.3662], ["C", 0.5, 1.0, 0.3662], ["C", 0.6667, 0.3333, 0.3662], ["C", 0.8333, 0.6667, 0.3662], ["C", 0.8333, 0.1667, 0.3662], ["Si", 1.0, 0.5, 0.3301], ["Si", 0.1667, 0.8333, 0.3301], ["Si", 0.0, 0.0, 0.3301], ["Si", 0.1667, 0.3333, 0.3301], ["Si", 0.3333, 0.6667, 0.3301], ["Si", 0.3333, 0.1667, 0.3301], ["Si", 0.5, 0.5, 0.3301], ["Si", 0.6667, 0.8333, 0.3301], ["Si", 0.5, 1.0, 0.3301], ["Si", 0.6667, 0.3333, 0.3301], ["Si", 0.8333, 0.6667, 0.3301], ["Si", 0.8333, 0.1667, 0.3301], ["C", 0.1667, 0.6667, 0.3181], ["C", 0.3333, 0.0, 0.3181], ["C", 0.1667, 0.1667, 0.3181], ["C", 0.3333, 0.5, 0.3181], ["C", 0.5, 0.8333, 0.3181], ["C", 0.5, 0.3333, 0.3181], ["C", 0.6667, 0.6667, 0.3181], ["C", 0.8333, 0.0, 0.3181], ["C", 0.6667, 0.1667, 0.3181], ["C", 0.8333, 0.5, 0.3181], ["C", 0.0, 0.8333, 0.3181], ["C", 0.0, 0.3333, 0.3181], ["H", 0.1667, 0.6667, 0.2977], ["H", 0.3333, 0.0, 0.2977], ["H", 0.1667, 0.1667, 0.2977], ["H", 0.3333, 0.5, 0.2977], ["H", 0.5, 0.8333, 0.2977], ["H", 0.5, 0.3333, 0.2977], ["H", 0.6667, 0.6667, 0.2977], ["H", 0.8333, 0.0, 0.2977], ["H", 0.6667, 0.1667, 0.2977], ["H", 0.8333, 0.5, 0.2977], ["H", 0.0, 0.8333, 0.2977], ["H", 0.0, 0.3333, 0.2977], ["Si", 0.0013, 0.5022, 0.9972], ["Si", 0.1649, 0.8367, 0.9981], ["Si", 0.0004, 0.0034, 0.9988], ["Si", 0.1696, 0.3367, 0.9982], ["Si", 0.3334, 0.6715, 0.0075], ["Si", 0.3354, 0.1746, 0.9996], ["Si", 0.5032, 0.5021, 0.0109], ["Si", 0.6519, 0.8226, 0.9988], ["Si", 0.4983, 0.0049, 0.9973], ["Si", 0.67, 0.341, 0.9986], ["Si", 0.8348, 0.669, 0.9985], ["Si", 0.8322, 0.1681, 0.9972], ["C", 0.165, 0.6687, 0.0115], ["C", 0.3323, 0.0032, 0.0107], ["C", 0.1671, 0.171, 0.0117], ["C", 0.3348, 0.5037, 0.0128], ["C", 0.4986, 0.839, 0.0126], ["C", 0.502, 0.335, 0.0135], ["C", 0.6698, 0.6694, 0.0129], ["C", 0.826, 0.9956, 0.0098], ["C", 0.6658, 0.1697, 0.0105], ["C", 0.8374, 0.5043, 0.0112], ["C", 0.9998, 0.8354, 0.0113], ["C", 0.0015, 0.3357, 0.0103], ["Si", 0.1653, 0.6672, 0.0483], ["Si", 0.3327, 0.0006, 0.047], ["Si", 0.1656, 0.1666, 0.0475], ["Si", 0.332, 0.4996, 0.0496], ["Si", 0.5009, 0.8363, 0.0486], ["Si", 0.5006, 0.332, 0.0492], ["Si", 0.6695, 0.6688, 0.049], ["Si", 0.832, 0.9996, 0.0467], ["Si", 0.6669, 0.1674, 0.0468], ["Si", 0.8347, 0.5004, 0.0472], ["Si", 0.0005, 0.834, 0.0473], ["Si", 0.9991, 0.3327, 0.0468], ["C", 0.1667, 0.5, 0.0598], ["C", 0.3333, 0.8333, 0.0598], ["C", 0.1667, 1.0, 0.0598], ["C", 0.3333, 0.3333, 0.0598], ["C", 0.5, 0.6667, 0.0598], ["C", 0.5, 0.1667, 0.0598], ["C", 0.6667, 0.5, 0.0598], ["C", 0.8333, 0.8333, 0.0598], ["C", 0.6667, 1.0, 0.0598], ["C", 0.8333, 0.3333, 0.0598], ["C", 0.0, 0.6667, 0.0598], ["C", 0.0, 0.1667, 0.0598], ["Si", 0.1667, 0.5, 0.0959], ["Si", 0.3333, 0.8333, 0.0959], ["Si", 0.1667, 1.0, 0.0959], ["Si", 0.3333, 0.3333, 0.0959], ["Si", 0.5, 0.6667, 0.0959], ["Si", 0.5, 0.1667, 0.0959], ["Si", 0.6667, 0.5, 0.0959], ["Si", 0.8333, 0.8333, 0.0959], ["Si", 0.6667, 1.0, 0.0959], ["Si", 0.8333, 0.3333, 0.0959], ["Si", 0.0, 0.6667, 0.0959], ["Si", 0.0, 0.1667, 0.0959], ["C", 0.1667, 0.6667, 0.1079], ["C", 0.3333, 0.0, 0.1079], ["C", 0.1667, 0.1667, 0.1079], ["C", 0.3333, 0.5, 0.1079], ["C", 0.5, 0.8333, 0.1079], ["C", 0.5, 0.3333, 0.1079], ["C", 0.6667, 0.6667, 0.1079], ["C", 0.8333, 0.0, 0.1079], ["C", 0.6667, 0.1667, 0.1079], ["C", 0.8333, 0.5, 0.1079], ["C", 0.0, 0.8333, 0.1079], ["C", 0.0, 0.3333, 0.1079], ["Si", 0.1667, 0.6667, 0.1439], ["Si", 0.3333, 0.0, 0.1439], ["Si", 0.1667, 0.1667, 0.1439], ["Si", 0.3333, 0.5, 0.1439], ["Si", 0.5, 0.8333, 0.1439], ["Si", 0.5, 0.3333, 0.1439], ["Si", 0.6667, 0.6667, 0.1439], ["Si", 0.8333, 0.0, 0.1439], ["Si", 0.6667, 0.1667, 0.1439], ["Si", 0.8333, 0.5, 0.1439], ["Si", 0.0, 0.8333, 0.1439], ["Si", 0.0, 0.3333, 0.1439], ["C", 1.0, 0.5, 0.1557], ["C", 0.1667, 0.8333, 0.1557], ["C", 0.0, 0.0, 0.1557], ["C", 0.1667, 0.3333, 0.1557], ["C", 0.3333, 0.6667, 0.1557], ["C", 0.3333, 0.1667, 0.1557], ["C", 0.5, 0.5, 0.1557], ["C", 0.6667, 0.8333, 0.1557], ["C", 0.5, 1.0, 0.1557], ["C", 0.6667, 0.3333, 0.1557], ["C", 0.8333, 0.6667, 0.1557], ["C", 0.8333, 0.1667, 0.1557], ["Si", 1.0, 0.5, 0.1918], ["Si", 0.1667, 0.8333, 0.1918], ["Si", 0.0, 0.0, 0.1918], ["Si", 0.1667, 0.3333, 0.1918], ["Si", 0.3333, 0.6667, 0.1918], ["Si", 0.3333, 0.1667, 0.1918], ["Si", 0.5, 0.5, 0.1918], ["Si", 0.6667, 0.8333, 0.1918], ["Si", 0.5, 1.0, 0.1918], ["Si", 0.6667, 0.3333, 0.1918], ["Si", 0.8333, 0.6667, 0.1918], ["Si", 0.8333, 0.1667, 0.1918], ["C", 0.1667, 0.6667, 0.2038], ["C", 0.3333, 0.0, 0.2038], ["C", 0.1667, 0.1667, 0.2038], ["C", 0.3333, 0.5, 0.2038], ["C", 0.5, 0.8333, 0.2038], ["C", 0.5, 0.3333, 0.2038], ["C", 0.6667, 0.6667, 0.2038], ["C", 0.8333, 0.0, 0.2038], ["C", 0.6667, 0.1667, 0.2038], ["C", 0.8333, 0.5, 0.2038], ["C", 0.0, 0.8333, 0.2038], ["C", 0.0, 0.3333, 0.2038], ["H", 0.1667, 0.6667, 0.2242], ["H", 0.3333, 0.0, 0.2242], ["H", 0.1667, 0.1667, 0.2242], ["H", 0.3333, 0.5, 0.2242], ["H", 0.5, 0.8333, 0.2242], ["H", 0.5, 0.3333, 0.2242], ["H", 0.6667, 0.6667, 0.2242], ["H", 0.8333, 0.0, 0.2242], ["H", 0.6667, 0.1667, 0.2242], ["H", 0.8333, 0.5, 0.2242], ["H", 0.0, 0.8333, 0.2242], ["H", 0.0, 0.3333, 0.2242], ["O", 0.1669, 0.1279, 0.8901], ["Ba", 0.4325, 0.1927, 0.7634], ["Lu", 0.151, 0.5587, 0.713], ["Ba", 0.5364, 0.9917, 0.5755], ["O", 0.0865, 0.2538, 0.7905], ["O", 0.6984, 0.2494, 0.778], ["O", 0.7678, 0.3033, 0.622], ["Ba", 0.1953, 0.0897, 0.8205], ["Ba", 0.047, 0.3558, 0.9307], ["O", 0.622, 0.8302, 0.8147], ["O", 0.2084, 0.3711, 0.9686], ["Ba", 0.3326, 0.7456, 0.9405], ["O", 0.4531, 0.6173, 0.6724], ["O", 0.9175, 0.8107, 0.9153], ["O", 0.3444, 0.9952, 0.6131], ["Ba", 0.8145, 0.7382, 0.8162], ["Ba", 0.316, 0.4085, 0.8773], ["O", 0.6021, 0.8488, 0.6152], ["Ba", 0.4991, 0.209, 0.6403], ["Ba", 0.2519, 0.3779, 0.643], ["O", 0.0112, 0.0123, 0.9683], ["Ba", 0.7051, 0.4616, 0.5862], ["O", 0.0236, 0.9229, 0.7856], ["O", 0.0212, 0.3749, 0.6899], ["Ba", 0.8406, 0.877, 0.5854], ["Ba", 0.2619, 0.1594, 0.5771], ["O", 0.3764, 0.0053, 0.8097], ["Ba", 0.5211, 0.8161, 0.7076], ["O", 0.6079, 0.266, 0.5526], ["Ba", 0.3947, 0.3982, 0.7064], ["Ba", 0.779, 0.3015, 0.7285], ["O", 0.4292, 0.3472, 0.8076], ["O", 0.9886, 0.4946, 0.5554], ["O", 0.2379, 0.6411, 0.799], ["O", 0.0851, 0.3843, 0.8715], ["O", 0.0771, 0.1405, 0.612], ["Ba", 0.0822, 0.9598, 0.6419], ["O", 0.4222, 0.9515, 0.7443], ["Ba", 0.6042, 0.2798, 0.8216], ["O", 0.1871, 0.3428, 0.5552], ["O", 0.3624, 0.537, 0.9179], ["Ba", 0.6744, 0.2135, 0.9337], ["Lu", 0.9586, 0.661, 0.9382], ["Ba", 0.9698, 0.4235, 0.7923], ["Ba", 0.4989, 0.4885, 0.9509], ["O", 0.4837, 0.4261, 0.6182], ["O", 0.2581, 0.1809, 0.6725], ["O", 0.8584, 0.9319, 0.6666], ["Ba", 0.6295, 0.984, 0.7749], ["O", 0.0162, 0.022, 0.5531], ["Ba", 0.2056, 0.045, 0.9387], ["Lu", 0.073, 0.901, 0.8873], ["O", 0.0187, 0.5239, 0.9666], ["Ba", 0.1852, 0.7953, 0.7683], ["O", 0.8016, 0.1421, 0.554], ["O", 0.2111, 0.902, 0.5521], ["O", 0.0159, 0.5365, 0.7439], ["O", 0.6419, 0.8236, 0.554], ["O", 0.8195, 0.6712, 0.9679], ["O", 0.8252, 0.1248, 0.9081], ["O", 0.3602, 0.2085, 0.9698], ["Ba", 0.9568, 0.5099, 0.6477], ["O", 0.2241, 0.7447, 0.6902], ["O", 0.8415, 0.0591, 0.7421], ["O", 0.3365, 0.5757, 0.731], ["O", 0.5492, 0.3015, 0.7213], ["Ba", 0.3954, 0.806, 0.8311], ["O", 0.492, 0.9889, 0.9667], ["Ba", 0.0025, 0.1254, 0.6998], ["Ba", 0.3415, 0.0243, 0.7025], ["O", 0.1627, 0.5454, 0.6195], ["O", 0.1929, 0.1612, 0.7375], ["Ba", 0.419, 0.5905, 0.5847], ["Ba", 0.3326, 0.4868, 0.7802], ["Ba", 0.1083, 0.7131, 0.5853], ["O", 0.8351, 0.172, 0.9665], ["O", 0.509, 0.4796, 0.5538], ["Ba", 0.9792, 0.5471, 0.8708], ["O", 0.91, 0.6953, 0.6208], ["O", 0.1584, 0.8237, 0.9672], ["O", 0.874, 0.4729, 0.9162], ["O", 0.5953, 0.7672, 0.9699], ["Ba", 0.6697, 0.684, 0.6452], ["Ba", 0.36, 0.786, 0.6451], ["Ba", 0.9841, 0.3022, 0.5869], ["O", 0.3316, 0.7058, 0.5541], ["Ba", 0.7532, 0.0709, 0.6443], ["O", 0.1642, 0.7883, 0.9091], ["Ba", 0.9204, 0.1201, 0.8682], ["Ba", 0.7967, 0.9275, 0.9387], ["O", 0.8472, 0.6813, 0.5553], ["Lu", 0.0236, 0.0903, 0.7638], ["O", 0.8456, 0.5024, 0.8292], ["O", 0.9965, 0.8716, 0.851], ["O", 0.5419, 0.0188, 0.6737], ["O", 0.6605, 0.3592, 0.9688]]}, "structure_after_r2scan": {"lattice_angstrom": [[9.228, 5.328, 0.0], [-9.228, 5.328, 0.0], [0.0, 0.0, 52.509]], "sites_fractional": [["Si", 0.9943, 0.4947, 0.525], ["Si", 0.1689, 0.8401, 0.5232], ["Si", 0.9995, 0.9995, 0.5228], ["Si", 0.1725, 0.3381, 0.5242], ["Si", 0.3292, 0.6698, 0.5241], ["Si", 0.3348, 0.1691, 0.5133], ["Si", 0.5033, 0.4994, 0.5233], ["Si", 0.6665, 0.8299, 0.5235], ["Si", 0.503, 0.0011, 0.5132], ["Si", 0.6535, 0.3173, 0.5232], ["Si", 0.8348, 0.6656, 0.5243], ["Si", 0.8307, 0.1598, 0.5235], ["C", 0.1623, 0.6669, 0.5116], ["C", 0.3351, 0.0011, 0.5082], ["C", 0.1668, 0.1678, 0.51], ["C", 0.3364, 0.5046, 0.5114], ["C", 0.4989, 0.8318, 0.5102], ["C", 0.5005, 0.3342, 0.5087], ["C", 0.6682, 0.6658, 0.5107], ["C", 0.8322, 0.9967, 0.5104], ["C", 0.6699, 0.1658, 0.5085], ["C", 0.8262, 0.4923, 0.5121], ["C", 0.0009, 0.8336, 0.5106], ["C", 0.0004, 0.3306, 0.5118], ["Si", 0.1642, 0.6654, 0.4752], ["Si", 0.3326, 0.999, 0.472], ["Si", 0.1658, 0.1674, 0.4735], ["Si", 0.3333, 0.5014, 0.4751], ["Si", 0.5002, 0.8321, 0.4735], ["Si", 0.5012, 0.3352, 0.473], ["Si", 0.6676, 0.667, 0.4749], ["Si", 0.8332, 0.9986, 0.4747], ["Si", 0.6691, 0.1677, 0.473], ["Si", 0.8318, 0.4985, 0.4755], ["Si", 0.9988, 0.8319, 0.4748], ["Si", 0.0005, 0.3332, 0.4754], ["C", 0.1667, 0.5, 0.4621], ["C", 0.3333, 0.8333, 0.4621], ["C", 0.1667, 1.0, 0.4621], ["C", 0.3333, 0.3333, 0.4621], ["C", 0.5, 0.6667, 0.4621], ["C", 0.5, 0.1667, 0.4621], ["C", 0.6667, 0.5, 0.4621], ["C", 0.8333, 0.8333, 0.4621], ["C", 0.6667, 1.0, 0.4621], ["C", 0.8333, 0.3333, 0.4621], ["C", 0.0, 0.6667, 0.4621], ["C", 0.0, 0.1667, 0.4621], ["Si", 0.1667, 0.5, 0.426], ["Si", 0.3333, 0.8333, 0.426], ["Si", 0.1667, 1.0, 0.426], ["Si", 0.3333, 0.3333, 0.426], ["Si", 0.5, 0.6667, 0.426], ["Si", 0.5, 0.1667, 0.426], ["Si", 0.6667, 0.5, 0.426], ["Si", 0.8333, 0.8333, 0.426], ["Si", 0.6667, 1.0, 0.426], ["Si", 0.8333, 0.3333, 0.426], ["Si", 0.0, 0.6667, 0.426], ["Si", 0.0, 0.1667, 0.426], ["C", 0.1667, 0.6667, 0.414], ["C", 0.3333, 0.0, 0.414], ["C", 0.1667, 0.1667, 0.414], ["C", 0.3333, 0.5, 0.414], ["C", 0.5, 0.8333, 0.414], ["C", 0.5, 0.3333, 0.414], ["C", 0.6667, 0.6667, 0.414], ["C", 0.8333, 0.0, 0.414], ["C", 0.6667, 0.1667, 0.414], ["C", 0.8333, 0.5, 0.414], ["C", 0.0, 0.8333, 0.414], ["C", 0.0, 0.3333, 0.414], ["Si", 0.1667, 0.6667, 0.378], ["Si", 0.3333, 0.0, 0.378], ["Si", 0.1667, 0.1667, 0.378], ["Si", 0.3333, 0.5, 0.378], ["Si", 0.5, 0.8333, 0.378], ["Si", 0.5, 0.3333, 0.378], ["Si", 0.6667, 0.6667, 0.378], ["Si", 0.8333, 0.0, 0.378], ["Si", 0.6667, 0.1667, 0.378], ["Si", 0.8333, 0.5, 0.378], ["Si", 0.0, 0.8333, 0.378], ["Si", 0.0, 0.3333, 0.378], ["C", 1.0, 0.5, 0.3662], ["C", 0.1667, 0.8333, 0.3662], ["C", 0.0, 0.0, 0.3662], ["C", 0.1667, 0.3333, 0.3662], ["C", 0.3333, 0.6667, 0.3662], ["C", 0.3333, 0.1667, 0.3662], ["C", 0.5, 0.5, 0.3662], ["C", 0.6667, 0.8333, 0.3662], ["C", 0.5, 1.0, 0.3662], ["C", 0.6667, 0.3333, 0.3662], ["C", 0.8333, 0.6667, 0.3662], ["C", 0.8333, 0.1667, 0.3662], ["Si", 1.0, 0.5, 0.3301], ["Si", 0.1667, 0.8333, 0.3301], ["Si", 0.0, 0.0, 0.3301], ["Si", 0.1667, 0.3333, 0.3301], ["Si", 0.3333, 0.6667, 0.3301], ["Si", 0.3333, 0.1667, 0.3301], ["Si", 0.5, 0.5, 0.3301], ["Si", 0.6667, 0.8333, 0.3301], ["Si", 0.5, 1.0, 0.3301], ["Si", 0.6667, 0.3333, 0.3301], ["Si", 0.8333, 0.6667, 0.3301], ["Si", 0.8333, 0.1667, 0.3301], ["C", 0.1667, 0.6667, 0.3181], ["C", 0.3333, 0.0, 0.3181], ["C", 0.1667, 0.1667, 0.3181], ["C", 0.3333, 0.5, 0.3181], ["C", 0.5, 0.8333, 0.3181], ["C", 0.5, 0.3333, 0.3181], ["C", 0.6667, 0.6667, 0.3181], ["C", 0.8333, 0.0, 0.3181], ["C", 0.6667, 0.1667, 0.3181], ["C", 0.8333, 0.5, 0.3181], ["C", 0.0, 0.8333, 0.3181], ["C", 0.0, 0.3333, 0.3181], ["H", 0.1667, 0.6667, 0.2977], ["H", 0.3333, 0.0, 0.2977], ["H", 0.1667, 0.1667, 0.2977], ["H", 0.3333, 0.5, 0.2977], ["H", 0.5, 0.8333, 0.2977], ["H", 0.5, 0.3333, 0.2977], ["H", 0.6667, 0.6667, 0.2977], ["H", 0.8333, 0.0, 0.2977], ["H", 0.6667, 0.1667, 0.2977], ["H", 0.8333, 0.5, 0.2977], ["H", 0.0, 0.8333, 0.2977], ["H", 0.0, 0.3333, 0.2977], ["Si", 0.0003, 0.4971, 0.9973], ["Si", 0.1627, 0.8318, 0.9982], ["Si", 0.0009, 0.0015, 0.9983], ["Si", 0.1684, 0.3351, 0.9985], ["Si", 0.3336, 0.669, 0.0084], ["Si", 0.3333, 0.1711, 0.9995], ["Si", 0.5029, 0.5001, 0.0099], ["Si", 0.6499, 0.8186, 0.9988], ["Si", 0.4951, 0.0004, 0.9972], ["Si", 0.6692, 0.3374, 0.998], ["Si", 0.8337, 0.666, 0.9982], ["Si", 0.8304, 0.1633, 0.997], ["C", 0.1646, 0.6651, 0.0115], ["C", 0.3303, 0.0003, 0.0106], ["C", 0.1661, 0.1689, 0.0117], ["C", 0.334, 0.5008, 0.0134], ["C", 0.4983, 0.837, 0.0127], ["C", 0.5013, 0.333, 0.013], ["C", 0.6691, 0.6668, 0.0129], ["C", 0.826, 0.9927, 0.0095], ["C", 0.6645, 0.1664, 0.0101], ["C", 0.8363, 0.5012, 0.0109], ["C", 0.9988, 0.8332, 0.0111], ["C", 0.9992, 0.3313, 0.0104], ["Si", 0.1652, 0.6667, 0.0483], ["Si", 0.3321, 0.0001, 0.0469], ["Si", 0.1651, 0.166, 0.0473], ["Si", 0.332, 0.4989, 0.0499], ["Si", 0.5009, 0.8361, 0.0487], ["Si", 0.5007, 0.3321, 0.0489], ["Si", 0.6694, 0.668, 0.0489], ["Si", 0.8317, 0.9985, 0.0464], ["Si", 0.6666, 0.1669, 0.0465], ["Si", 0.8344, 0.4996, 0.0469], ["Si", 0.0002, 0.8336, 0.047], ["Si", 0.9984, 0.3315, 0.0467], ["C", 0.1667, 0.5, 0.0598], ["C", 0.3333, 0.8333, 0.0598], ["C", 0.1667, 1.0, 0.0598], ["C", 0.3333, 0.3333, 0.0598], ["C", 0.5, 0.6667, 0.0598], ["C", 0.5, 0.1667, 0.0598], ["C", 0.6667, 0.5, 0.0598], ["C", 0.8333, 0.8333, 0.0598], ["C", 0.6667, 1.0, 0.0598], ["C", 0.8333, 0.3333, 0.0598], ["C", 0.0, 0.6667, 0.0598], ["C", 0.0, 0.1667, 0.0598], ["Si", 0.1667, 0.5, 0.0959], ["Si", 0.3333, 0.8333, 0.0959], ["Si", 0.1667, 1.0, 0.0959], ["Si", 0.3333, 0.3333, 0.0959], ["Si", 0.5, 0.6667, 0.0959], ["Si", 0.5, 0.1667, 0.0959], ["Si", 0.6667, 0.5, 0.0959], ["Si", 0.8333, 0.8333, 0.0959], ["Si", 0.6667, 1.0, 0.0959], ["Si", 0.8333, 0.3333, 0.0959], ["Si", 0.0, 0.6667, 0.0959], ["Si", 0.0, 0.1667, 0.0959], ["C", 0.1667, 0.6667, 0.1079], ["C", 0.3333, 0.0, 0.1079], ["C", 0.1667, 0.1667, 0.1079], ["C", 0.3333, 0.5, 0.1079], ["C", 0.5, 0.8333, 0.1079], ["C", 0.5, 0.3333, 0.1079], ["C", 0.6667, 0.6667, 0.1079], ["C", 0.8333, 0.0, 0.1079], ["C", 0.6667, 0.1667, 0.1079], ["C", 0.8333, 0.5, 0.1079], ["C", 0.0, 0.8333, 0.1079], ["C", 0.0, 0.3333, 0.1079], ["Si", 0.1667, 0.6667, 0.1439], ["Si", 0.3333, 0.0, 0.1439], ["Si", 0.1667, 0.1667, 0.1439], ["Si", 0.3333, 0.5, 0.1439], ["Si", 0.5, 0.8333, 0.1439], ["Si", 0.5, 0.3333, 0.1439], ["Si", 0.6667, 0.6667, 0.1439], ["Si", 0.8333, 0.0, 0.1439], ["Si", 0.6667, 0.1667, 0.1439], ["Si", 0.8333, 0.5, 0.1439], ["Si", 0.0, 0.8333, 0.1439], ["Si", 0.0, 0.3333, 0.1439], ["C", 1.0, 0.5, 0.1557], ["C", 0.1667, 0.8333, 0.1557], ["C", 0.0, 0.0, 0.1557], ["C", 0.1667, 0.3333, 0.1557], ["C", 0.3333, 0.6667, 0.1557], ["C", 0.3333, 0.1667, 0.1557], ["C", 0.5, 0.5, 0.1557], ["C", 0.6667, 0.8333, 0.1557], ["C", 0.5, 1.0, 0.1557], ["C", 0.6667, 0.3333, 0.1557], ["C", 0.8333, 0.6667, 0.1557], ["C", 0.8333, 0.1667, 0.1557], ["Si", 1.0, 0.5, 0.1918], ["Si", 0.1667, 0.8333, 0.1918], ["Si", 0.0, 0.0, 0.1918], ["Si", 0.1667, 0.3333, 0.1918], ["Si", 0.3333, 0.6667, 0.1918], ["Si", 0.3333, 0.1667, 0.1918], ["Si", 0.5, 0.5, 0.1918], ["Si", 0.6667, 0.8333, 0.1918], ["Si", 0.5, 1.0, 0.1918], ["Si", 0.6667, 0.3333, 0.1918], ["Si", 0.8333, 0.6667, 0.1918], ["Si", 0.8333, 0.1667, 0.1918], ["C", 0.1667, 0.6667, 0.2038], ["C", 0.3333, 0.0, 0.2038], ["C", 0.1667, 0.1667, 0.2038], ["C", 0.3333, 0.5, 0.2038], ["C", 0.5, 0.8333, 0.2038], ["C", 0.5, 0.3333, 0.2038], ["C", 0.6667, 0.6667, 0.2038], ["C", 0.8333, 0.0, 0.2038], ["C", 0.6667, 0.1667, 0.2038], ["C", 0.8333, 0.5, 0.2038], ["C", 0.0, 0.8333, 0.2038], ["C", 0.0, 0.3333, 0.2038], ["H", 0.1667, 0.6667, 0.2242], ["H", 0.3333, 0.0, 0.2242], ["H", 0.1667, 0.1667, 0.2242], ["H", 0.3333, 0.5, 0.2242], ["H", 0.5, 0.8333, 0.2242], ["H", 0.5, 0.3333, 0.2242], ["H", 0.6667, 0.6667, 0.2242], ["H", 0.8333, 0.0, 0.2242], ["H", 0.6667, 0.1667, 0.2242], ["H", 0.8333, 0.5, 0.2242], ["H", 0.0, 0.8333, 0.2242], ["H", 0.0, 0.3333, 0.2242], ["O", 0.2023, 0.0901, 0.8889], ["Ba", 0.4598, 0.1499, 0.7659], ["Lu", 0.1747, 0.513, 0.7159], ["Ba", 0.5435, 0.9755, 0.5768], ["O", 0.1118, 0.1985, 0.7928], ["O", 0.7296, 0.2084, 0.7817], ["O", 0.7742, 0.271, 0.6216], ["Ba", 0.216, 0.0475, 0.8229], ["Ba", 0.0338, 0.3213, 0.931], ["O", 0.6772, 0.89, 0.8293], ["O", 0.21, 0.3764, 0.969], ["Ba", 0.3214, 0.7122, 0.9436], ["O", 0.4645, 0.5746, 0.6727], ["O", 0.9232, 0.7906, 0.9149], ["O", 0.3486, 0.9566, 0.6137], ["Ba", 0.8489, 0.6863, 0.8172], ["Ba", 0.2985, 0.3554, 0.8757], ["O", 0.614, 0.8206, 0.6163], ["Ba", 0.5049, 0.1758, 0.64], ["Ba", 0.2601, 0.3472, 0.6449], ["O", 0.0155, 0.0125, 0.9677], ["Ba", 0.7155, 0.4474, 0.5857], ["O", 0.0523, 0.8728, 0.7871], ["O", 0.0456, 0.3319, 0.6918], ["Ba", 0.8473, 0.862, 0.5854], ["Ba", 0.2677, 0.1547, 0.5764], ["O", 0.3972, 0.9617, 0.8107], ["Ba", 0.5399, 0.7783, 0.7105], ["O", 0.5996, 0.2562, 0.5519], ["Ba", 0.4195, 0.356, 0.7076], ["Ba", 0.8051, 0.2546, 0.7326], ["O", 0.4586, 0.3023, 0.8086], ["O", 0.9876, 0.4872, 0.5557], ["O", 0.2864, 0.6025, 0.8027], ["O", 0.0624, 0.3177, 0.8677], ["O", 0.0833, 0.1143, 0.6118], ["Ba", 0.0947, 0.9313, 0.6413], ["O", 0.4596, 0.9171, 0.7466], ["Ba", 0.6277, 0.2304, 0.825], ["O", 0.1914, 0.338, 0.5547], ["O", 0.34, 0.4933, 0.9164], ["Ba", 0.662, 0.1873, 0.9339], ["Lu", 0.9525, 0.634, 0.9388], ["Ba", 0.0001, 0.3769, 0.7973], ["Ba", 0.485, 0.4671, 0.9507], ["O", 0.4828, 0.3908, 0.6164], ["O", 0.2769, 0.143, 0.6727], ["O", 0.8717, 0.8983, 0.6669], ["Ba", 0.6582, 0.9475, 0.7806], ["O", 0.0152, 0.0207, 0.553], ["Ba", 0.2101, 0.0241, 0.9394], ["Lu", 0.0869, 0.8629, 0.8881], ["O", 0.0191, 0.5124, 0.9666], ["Ba", 0.2236, 0.7515, 0.7718], ["O", 0.8003, 0.1413, 0.5536], ["O", 0.2085, 0.8927, 0.5524], ["O", 0.0478, 0.4855, 0.7487], ["O", 0.6494, 0.8227, 0.554], ["O", 0.8187, 0.6663, 0.9676], ["O", 0.7941, 0.0793, 0.9069], ["O", 0.3554, 0.2028, 0.9695], ["Ba", 0.9621, 0.4759, 0.6479], ["O", 0.253, 0.7072, 0.6953], ["O", 0.8625, 0.0101, 0.745], ["O", 0.3642, 0.5317, 0.7327], ["O", 0.578, 0.2636, 0.7237], ["Ba", 0.4149, 0.7793, 0.8367], ["O", 0.4822, 0.9779, 0.9667], ["Ba", 0.0225, 0.0812, 0.7015], ["Ba", 0.3658, 0.989, 0.7049], ["O", 0.1707, 0.5167, 0.6197], ["O", 0.2193, 0.1178, 0.739], ["Ba", 0.4224, 0.5758, 0.5858], ["Ba", 0.3487, 0.4296, 0.781], ["Ba", 0.127, 0.7023, 0.5865], ["O", 0.8317, 0.1618, 0.9662], ["O", 0.5127, 0.4769, 0.5533], ["Ba", 0.9897, 0.5078, 0.8718], ["O", 0.9207, 0.6613, 0.6217], ["O", 0.152, 0.8096, 0.9676], ["O", 0.8699, 0.4448, 0.9165], ["O", 0.5886, 0.7584, 0.9702], ["Ba", 0.6815, 0.6527, 0.6457], ["Ba", 0.373, 0.7504, 0.6483], ["Ba", 0.9888, 0.2856, 0.5866], ["O", 0.3363, 0.6957, 0.5546], ["Ba", 0.7682, 0.0426, 0.6459], ["O", 0.1627, 0.7458, 0.911], ["Ba", 0.8751, 0.047, 0.8653], ["Ba", 0.7957, 0.9013, 0.939], ["O", 0.8464, 0.6735, 0.555], ["Lu", 0.048, 0.0385, 0.7653], ["O", 0.8652, 0.465, 0.8294], ["O", 0.0255, 0.8086, 0.8512], ["O", 0.5523, 0.9816, 0.6737], ["O", 0.6598, 0.3517, 0.9679]]}, "definitions": "The barrier for holes is the channel's valence edge less the insulator's, and that for electrons is the insulator's conduction edge less the channel's. By our own rule, the glass's valence edge passes over one filled level for every 20 anions, which in oxides usually puts it 0.2 to 0.7 eV under the highest, and with nitrogen can put it further. Its conduction edge passes over up to as many empty levels that are spread over fewer than ten atoms.", "run_times": ["r²SCAN and HSE06 on the channel's crystal (8 atoms): 8 s on 16 vCPUs (Intel Xeon).", "melt, quench and vibrations of the glass with PET-MAD, 6 runs (90 atoms): 1,309 to 1,604 s each on 4 vCPUs (AMD EPYC).", "r²SCAN relaxation of the glass in the DFT code, 6 runs (90 atoms): 301 to 1,963 s each on 16 vCPUs (AMD EPYC, Intel Xeon).", "levels of the glass in the DFT code, once with HSE06 and twice with dielectric-dependent PBE0, 6 runs (90 atoms): 269 to 871 s each on 16 vCPUs (AMD EPYC, Intel Xeon).", "melt and quench of the insulator on the channel with PET-MAD, 10 runs (264 atoms): 1,181 to 5,324 s each on 16 vCPUs (AMD EPYC).", "r²SCAN relaxation of the stack in the DFT code, 10 runs (360 atoms): 387 to 1,243 s each on 16 vCPUs (AMD EPYC, Intel Xeon)."]}